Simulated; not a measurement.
{"formula": "Zn2AsBr", "space_group": "I-42d", "property": "spin–orbit splittings at the band edges", "method": {"name": "r²SCAN with spin–orbit coupling", "program": "dft", "known_error": "In our tests on 11 semiconductors with no atom heavier than tellurium, r²SCAN's split-off energies were typically 5% under the measured ones (in Carrier and Wei, arXiv:cond-mat/0403409), while its gaps are usually too narrow, and its spin splittings have had only one test against measurement (Sakano et al., arXiv:1205.3005)."}, "notes": ["The bands, and so the gap, were made self-consistent with spin–orbit coupling, with no atom moved.", "Coordinates of k are in the reciprocal axes of the conventional cell.", "The remaining notes are on the crystal's structure and ground state.", "The gap in r²SCAN+rVV10 is typically 20 to 30% too narrow, by our tests."], "values": {"r²SCAN_gap_without_the_coupling_eV": 1.74, "r²SCAN_gap_with_the_coupling_eV": 1.72, "valence_top_at": "near k = (0.29, 0.29, 0)", "conduction_bottom_at": "Γ", "valence_spin_splitting_meV": 24, "conduction_spin_splitting_meV": 0, "conduction_spin_splitting_coefficient_α_eV_Å": "under 0.05"}, "structure": {"cell": {"a": 5.756, "c": 11.805}, "sites": [["Zn", "8d", 0.1973, 0.25, 0.125], ["As", "4a", 0, 0, 0], ["Br", "4b", 0, 0, 0.5]], "relaxed_in": "r²SCAN+rVV10", "starting_structure": "a calculated one from the Alexandria database"}, "ground_state": {"method": "r²SCAN+rVV10", "program": "dft", "energy_above_hull_meV_per_atom": 17, "magnetic_order": "none"}, "notes_on_the_results": {"notes": ["Without the coupling, neither edge is a threefold level that lies clear of the other bands, so no split-off energy is given.", "Spins at the valence edge: the band's two branches lie 24 meV apart. The edge is a valley away from the k-points at which time reversal makes them meet, so it has no linear coefficient.", "Spins at the conduction edge: the band's two branches lie within 1 meV of each other. Near Γ they have no splitting that is linear in k, or one with a coefficient under 0.05 eV Å. The fit gives about 0.016, which is too small to be resolved here."]}, "run_times": {"this_property": ["r²SCAN single point, 2 runs (8 atoms): 8 s (75 k-points) and 13 s (200 k-points) on 4 vCPUs (Intel Xeon).", "r²SCAN single point with band energies, 2 runs (8 atoms, 75 k-points): 9 s (bands at 10 k-points) and 16 s (bands at 50 k-points) on 4 vCPUs (Intel Xeon).", "r²SCAN+SOC single point with band energies (8 atoms, 75 k-points, with a search for the band edges over many further k-points): 25 s on 16 vCPUs (Intel Xeon).", "Together these used 9.7 vCPU-minutes."]}}